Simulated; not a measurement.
{"material": "amorphous Si₅₇Al₃₄B₉ oxynitride with 25% N", "family": "silicate glasses and oxynitrides", "design": {"base": "Si", "second": "Al", "second_percent": 34, "third": "B", "third_percent": 9, "fourth": null, "fourth_percent": 0, "nitrogen": 25}, "nominal_atomic_percent": {"Al": 13.14, "B": 3.48, "N": 15.34, "O": 46.01, "Si": 22.04}, "method": "One cell of this glass, which learned potentials quenched from the melt and DFT then relaxed. One cell's values scatter about the glass's. Springs kept the hot anions from pairing. So fast a quench leaves more disorder than a real glass has, and the composition may really crystallise or unmix. VASP then calculated the cells in r²SCAN+rVV10 at one k-point, without spin. A cell counts as relaxed if no force is over 0.15 eV/Å. A learned potential proposes how the ions follow a strain or a field, and directions in which it slides are pinned. That can leave one cell's modulus a fifth too high. The moduli are Voigt's averages, an upper bound. Neighbours are counted within 1.32 times the cation's usual distance to its three nearest anions, and their means are over the cations. The mean bond length averages each kind of bond's median. The formation energy is from the elements' crystals and molecules, whose runs had their own cutoff and k-meshes, with no correction. The electrons' responses are plain r²SCAN's. The spectrum is of independent electrons on a finer mesh, with the empty bands raised by HSE06's shift. Tauc's line is fitted where α is 30,000 to 200,000 per cm, and no gap is given where it ends well below the cells' lowest transitions. The index is at 633 nm, from ε∞ in a finite field, with that spectrum's dispersion.", "check_against_measurements": {"summary": "Against measurements on dense films and bulk glasses of oxides and oxynitrides, this method's mean error, and its root-mean-square error in a change, were: density 1% low and 5% (45 cases); Young's modulus 18% low and 21% (29 cases); index 1% high and 3% (34 cases); dielectric constant κ 3% low and 37% (76 cases); Tauc gap 13% low and 23% (31 cases, and 1 with no value). Over amorphous materials of all sorts, they were 1% high and 2% for 50 bond lengths, and 1% high and 13% for 53 coordination numbers. No formation energy or thermal conductivity was compared.", "properties": {"density": {"bar": "met", "least_change_taken_as_resolved": "12%"}, "Young's modulus": {"bar": "missed, with an error in a change of 21% (23% among films), against a bar of 11% and 64% for predicting no change", "least_change_taken_as_resolved": "26%"}, "refractive index": {"bar": "missed, with an error in a change of 4.1% among films, against a bar of 3.5% and 19% for predicting no change", "least_change_taken_as_resolved": "7%"}, "dielectric constant κ": {"bar": "missed, with an error in a change of 37% (45% among films), against a bar of 15% and 90% for predicting no change", "least_change_taken_as_resolved": "45%"}, "Tauc gap": {"bar": "missed, with an error in a change of 23%, against a bar of 9% and 39% for predicting no change", "least_change_taken_as_resolved": "26%"}, "mean bond length": {"bar": "missed, with an error in a change of 2.7% among films, against a bar of 2% and 22% for predicting no change", "least_change_taken_as_resolved": "4%"}, "mean coordination number": {"bar": "missed, with an error in a change of 13% (15% among films), against a bar of 10% and 69% for predicting no change", "least_change_taken_as_resolved": "17%"}}}, "caution": "Some of these results are doubtful; see the notes after them.", "atoms_in_the_cell": {"Al": 13, "B": 4, "N": 15, "O": 45, "Si": 21}, "density_g_per_cm3": 2.752, "youngs_modulus_gpa": 147.225, "mean_coordination": 4.079, "mean_bond_length_angstrom": 1.715, "formation_energy_ev_per_atom": -2.473, "static_dielectric_constant": 6.288, "refractive_index": 1.687, "tauc_gap_ev": 5.758, "bulk_modulus_gpa": 102.927, "shear_modulus_gpa": 58.348, "electronic_dielectric_constant": 2.797, "hse06_gap_between_levels_at_gamma_ev": 4.858, "failures": [], "structure_from_the_learned_potential": {"cubic_cell_side_angstrom": 10.521, "positions_angstrom": {"Al": [[6.355, 1.037, 0.202], [3.247, 4.852, 9.56], [2.848, 6.689, 6.818], [1.807, 4.91, 4.486], [3.524, 5.156, 2.408], [7.661, 1.996, 3.011], [3.774, 7.568, 4.091], [5.827, 5.7, 7.321], [8.895, 7.355, 8.753], [1.01, 3.37, 10.31], [3.554, 2.254, 3.617], [9.142, 3.984, 8.72], [0.697, 5.795, 9.019]], "B": [[6.508, 8.502, 4.338], [4.444, 2.986, 0.961], [7.275, 4.314, 3.079], [9.761, 4.63, 2.944]], "N": [[5.144, 5.287, 9.226], [1.393, 3.725, 5.989], [8.613, 0.758, 7.568], [6.695, 8.334, 2.93], [4.556, 6.55, 2.781], [10.456, 4.588, 4.153], [1.481, 5.207, 0.091], [8.217, 0.316, 3.391], [0.35, 10.045, 2.974], [2.715, 3.103, 8.835], [5.183, 2.558, 10.208], [7.432, 3.321, 8.457], [8.621, 3.714, 2.6], [3.41, 0.413, 9.723], [5.234, 8.465, 5.011]], "O": [[4.603, 7.092, 7.17], [9.644, 3.307, 10.452], [4.473, 2.11, 5.032], [7.095, 5.631, 2.994], [2.348, 5.736, 8.213], [6.415, 10.335, 1.372], [3.869, 4.253, 0.868], [1.63, 1.996, 0.615], [6.506, 0.335, 9.146], [6.771, 8.932, 7.221], [2.645, 8.831, 3.876], [4.267, 9.605, 7.545], [6.982, 6.329, 6.165], [6.781, 2.157, 6.045], [2.763, 10.256, 1.699], [5.171, 4.245, 6.612], [9.993, 1.956, 4.444], [8.879, 9.131, 1.397], [1.765, 8.013, 6.873], [1.933, 5.92, 2.676], [7.057, 6.774, 8.721], [9.393, 5.642, 9.018], [0.422, 3.828, 8.535], [4.404, 2.186, 2.004], [4.719, 1.844, 7.611], [9.174, 7.592, 7.023], [0.779, 1.603, 7.321], [4.958, 8.259, 9.709], [0.246, 7.503, 9.063], [8.444, 8.999, 9.217], [7.625, 1.982, 1.101], [9.191, 3.274, 6.576], [2.349, 1.055, 3.874], [7.75, 8.586, 4.974], [10.162, 10.274, 5.583], [10.01, 5.464, 1.879], [0.658, 10.137, 0.268], [6.417, 6.818, 0.769], [0.616, 7.747, 1.312], [2.87, 6.254, 5.129], [3.008, 3.923, 3.559], [6.486, 3.281, 3.437], [2.481, 8.579, 9.287], [0.358, 9.858, 8.104], [7.208, 4.361, 0.282]], "Si": [[10.492, 9.251, 1.479], [5.859, 6.884, 9.806], [1.525, 3.041, 7.511], [3.95, 1.901, 9.009], [8.371, 3.429, 0.919], [10.253, 0.367, 7.078], [5.226, 2.672, 6.272], [6.14, 6.841, 2.367], [7.63, 10.04, 8.358], [7.576, 9.642, 2.252], [0.902, 6.167, 1.462], [3.874, 9.358, 9.12], [9.815, 0.322, 4.08], [7.809, 7.683, 6.281], [2.084, 10.152, 3.206], [1.208, 8.537, 8.27], [2.076, 0.446, 0.427], [6.227, 3.898, 9.564], [10.37, 3.314, 5.29], [7.925, 2.297, 7.139], [5.183, 8.607, 6.675]]}}, "structure_relaxed_by_dft": {"cubic_cell_side_angstrom": 10.491, "positions_angstrom": {"Al": [[6.339, 1.041, 0.202], [3.243, 4.829, 9.55], [2.86, 6.644, 6.801], [1.782, 4.912, 4.468], [3.495, 5.138, 2.402], [7.641, 2.011, 3.024], [3.766, 7.541, 4.071], [5.847, 5.694, 7.29], [8.873, 7.312, 8.706], [0.98, 3.366, 10.312], [3.529, 2.24, 3.608], [9.13, 3.945, 8.618], [0.694, 5.757, 8.988]], "B": [[6.483, 8.503, 4.313], [4.429, 2.966, 0.965], [7.24, 4.321, 3.087], [9.71, 4.644, 2.949]], "N": [[5.128, 5.266, 9.209], [1.384, 3.734, 5.981], [8.601, 0.73, 7.555], [6.672, 8.319, 2.913], [4.534, 6.538, 2.738], [10.392, 4.606, 4.171], [1.47, 5.201, 0.106], [8.179, 0.322, 3.373], [0.334, 10.029, 2.957], [2.74, 3.092, 8.799], [5.169, 2.545, 10.182], [7.4, 3.287, 8.449], [8.591, 3.718, 2.594], [3.403, 0.41, 9.698], [5.216, 8.455, 4.991]], "O": [[4.603, 7.065, 7.147], [9.612, 3.291, 10.416], [4.452, 2.101, 5.019], [7.077, 5.64, 3.002], [2.35, 5.703, 8.195], [6.374, 10.299, 1.356], [3.845, 4.235, 0.867], [1.652, 2.007, 0.624], [6.494, 0.334, 9.12], [6.754, 8.899, 7.198], [2.614, 8.789, 3.886], [4.253, 9.583, 7.526], [6.979, 6.315, 6.103], [6.782, 2.13, 6.01], [2.746, 10.207, 1.701], [5.191, 4.233, 6.593], [9.895, 1.977, 4.457], [8.842, 9.114, 1.368], [1.785, 7.975, 6.858], [1.904, 5.907, 2.692], [7.035, 6.712, 8.651], [9.36, 5.605, 8.947], [0.45, 3.82, 8.531], [4.386, 2.164, 2.01], [4.743, 1.827, 7.588], [9.163, 7.586, 6.983], [0.794, 1.594, 7.308], [4.964, 8.226, 9.669], [0.245, 7.464, 9.034], [8.404, 8.933, 9.202], [7.592, 1.986, 1.106], [9.17, 3.27, 6.637], [2.319, 1.049, 3.878], [7.735, 8.605, 4.947], [10.163, 10.255, 5.559], [9.961, 5.483, 1.885], [0.648, 10.135, 0.249], [6.445, 6.814, 0.748], [0.623, 7.748, 1.298], [2.881, 6.224, 5.111], [2.969, 3.902, 3.543], [6.454, 3.289, 3.454], [2.483, 8.537, 9.281], [0.371, 9.815, 8.086], [7.18, 4.363, 0.29]], "Si": [[10.451, 9.245, 1.459], [5.854, 6.847, 9.767], [1.544, 3.032, 7.498], [3.957, 1.887, 8.978], [8.344, 3.43, 0.917], [10.242, 0.359, 7.062], [5.229, 2.66, 6.246], [6.124, 6.832, 2.342], [7.613, 9.991, 8.342], [7.545, 9.624, 2.233], [0.89, 6.167, 1.461], [3.874, 9.328, 9.105], [9.768, 0.329, 4.066], [7.802, 7.673, 6.229], [2.063, 10.113, 3.211], [1.219, 8.495, 8.253], [2.079, 0.449, 0.428], [6.209, 3.886, 9.544], [10.33, 3.325, 5.3], [7.887, 2.253, 7.145], [5.163, 8.587, 6.652]]}}, "notes_on_the_results": {"known_limit": "Over the 6 cells of amorphous Si₅₇Al₃₄B₉ oxynitride with 25% N, 5 of the 21 B atoms have only two neighbours. The learned potential's fast quench often leaves such atoms, so boron's coordination here, and the properties that depend on it, needn't be a real glass's."}, "run_times": ["melt and quench on the learned potential PET-MAD-S 1.6 (with VASP's single points, to correct its pressure), 6 runs (98 to 101 atoms): 6,832 to 10,748 s each on 4 vCPUs (AMD EPYC).", "r²SCAN+rVV10 relaxation in VASP, 6 runs (98 to 101 atoms): 173 to 378 s each on 16 vCPUs (AMD EPYC, Intel Xeon).", "r²SCAN response to a field in VASP, 4 runs (98 to 101 atoms): 510 to 1,142 s each on 16 vCPUs (AMD EPYC, Intel Xeon).", "r²SCAN+rVV10 force constants in VASP, 4 runs (98 to 101 atoms): 321 to 640 s each on 16 vCPUs (AMD EPYC, Intel Xeon).", "r²SCAN+rVV10 elastic constants in VASP, 6 runs (98 to 101 atoms): 507 to 1,075 s each on 16 vCPUs (AMD EPYC, Intel Xeon).", "HSE06 levels in VASP, 4 runs (98 to 101 atoms): 113 to 122 s each on 16 vCPUs (AMD EPYC).", "r²SCAN optical spectrum in VASP, 4 runs (98 to 101 atoms): 386 to 494 s each on 16 vCPUs (AMD EPYC, Intel Xeon)."]}